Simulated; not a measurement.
{"molecule": "HfCl4(py)", "what": "The cross section and rate for the ionisation of tetrachloro(pyridine)hafnium by electrons, with its polarisability, in the gas", "formula": "C5H5Cl4HfN", "ligands": {"py": "pyridine"}, "about": "Each species is calculated as one molecule in vacuum, in its lowest form found. Molecules are chosen to fill series, and some have never been made.", "series": ["The ions of MCl4(py), in the gas", "The ions of Hf(py)X4, in the gas", "The ions of HfCl4L (L neutral), in the gas"], "method": {"structure": "The lowest form found of the neutral, a singlet, from starts that the learned potential OrbMol-v2 proposed. It was relaxed in ωB97X-D3(BJ), in PySCF.", "cross_section": "The binary-encounter-Bethe (BEB) model of Kim and Rudd (Phys. Rev. A 50, 3954), a formula with no fitted constant, on the binding and kinetic energies of Hartree–Fock orbitals from PySCF 2.15.1. Those are in def2-TZVP. The level with the largest share (97%) of the orbital that ωB97X-D3(BJ)'s ion lacks is moved to ωB97M-V's vertical ionisation energy, as is any that lies above that, and the others keep Hartree–Fock's energies, which are often too deep. The rates depend strongly on those levels, so they're rougher than the peak. It's the total over all the ions that a collision gives, but leaves out excitation followed by autoionisation. Orbitals of like energies are listed together. Atoms beyond Ne have that basis uncontracted, and SBKJC core potentials, after Huo and Kim (Chem. Phys. Lett. 319, 576). Ionisation from those cores is left out.", "on_G₀W₀'s_levels": "The same sum, on ωB97X-D3(BJ)'s orbitals in that basis, with their binding energies from PySCF's G₀W₀ (density-fitted, by analytic continuation), and with no level moved. Each estimates a band of the photoelectron spectrum, without spin–orbit coupling, though beyond about 20 eV a real band often breaks up into satellites. Levels that DFT puts deeper than 40 eV only keep DFT's energies, and are marked so. A level's make-up is Löwdin's, in the free atoms' orbitals.", "dipole_and_polarisability": "ωB97M-V without its VV10 term, in PySCF, with all electrons in x2c-TZVPPall and diffuse functions. The polarisability is the electronic part alone, from the dipole in small static fields."}, "checks_against_measurements": ["On 1 measured peak cross section of a transition metal's compound, BEB on Hartree–Fock's levels is off by 0.30 Å² (2.0%), but that is too few to judge. BEB on G₀W₀'s levels is off by 9.7%.", "The rates, and the cross sections away from the peak, aren't checked.", "On 23 measured first photoelectron bands of transition metals' compounds (mostly closed shells), G₀W₀ is off by a mean of 0.25 eV (2.6%) and at most 0.7 eV, which passes the limit of 5% that was set beforehand. Their deeper levels aren't checked.", "On 16 measured polarisabilities (of hydrides, halides, three metallocenes and OsO4), ωB97M-V is off by a mean of 0.31 Å³ (3.6%), which passes the limit of 6% that was set beforehand, as do its trends. It had no case like this one, so this counts as unchecked."], "vertical_ionisation_energy_eV": {"ωB97M-V": 10.5, "PBE0-D3(BJ)": 9.97, "r²SCAN-D4": 9.64, "B2GP-PLYP-D3(BJ)": 10.59}, "Hartree–Fock_orbitals_[binding_eV,kinetic_eV,electrons]": [[10.6, 29.0, 2, "moved to the ionisation energy"], [11.6, 28.8, 2], [11.7, 24.4, 2], [11.9, 27.2, 2], [12.3, 27.7, 2], [12.4, 23.1, 2], [12.9, 22.7, 4], [13.3, 21.6, 2], [13.3, 25.4, 4], [13.8, 25.3, 4], [14.2, 34.0, 2], [14.8, 27.3, 2], [15.4, 37.9, 2], [16.5, 29.1, 2], [17.4, 36.7, 2], [17.6, 32.9, 2], [18.9, 34.9, 2], [19.4, 42.2, 2], [21.0, 27.5, 2], [24.7, 42.2, 4], [28.7, 15.9, 4], [28.9, 17.6, 2], [29.3, 14.8, 2], [29.5, 42.4, 2], [30.9, 44.1, 2], [35.9, 49.4, 2], [46.8, 43.2, 6], [83.6, 33.2, 2], [307.6, 435.9, 10], [425.5, 601.9, 2]], "BEB_cross_section_Å²": {"12 eV": 0.258, "15 eV": 2.97, "20 eV": 9.05, "30 eV": 17.6, "50 eV": 24.9, "70 eV": 26.5, "100 eV": 25.8, "200 eV": 20.5, "500 eV": 12.0, "1000 eV": 7.25}, "its_peak": {"eV": 74, "Å²": 26.5}, "BEB_rate_coefficient_for_Maxwellian_electrons_m³_per_s": {"kT = 2 eV": {"value": 4e-16, "with_the_methods'_highest_and_lowest_ionisation_energies": [3.9e-16, 4.6e-16]}, "kT = 3 eV": {"value": 4.1e-15, "with_the_methods'_highest_and_lowest_ionisation_energies": [4e-15, 4.4e-15]}, "kT = 5 eV": {"value": 3.1e-14, "with_the_methods'_highest_and_lowest_ionisation_energies": [3.1e-14, 3.2e-14]}, "kT = 10 eV": {"value": 1.7e-13, "with_the_methods'_highest_and_lowest_ionisation_energies": [1.7e-13, 1.8e-13]}}, "on_G₀W₀'s_levels": {"G₀W₀_levels_[binding_eV,kinetic_eV,electrons,make-up]": [[10.7, 28.5, 2, "54% Cl 3p, 44% C 2p"], [10.9, 25.1, 2, "97% Cl 3p"], [10.9, 27.6, 2, "53% C 2p, 44% Cl 3p"], [11.3, 30.5, 2, "80% Cl 3p"], [11.5, 23.4, 2, "99% Cl 3p"], [11.5, 31.3, 2, "39% C 2p, 38% Cl 3p"], [12.0, 23.8, 4, "87% Cl 3p"], [12.1, 29.7, 2, "72% Cl 3p"], [12.3, 23.0, 4, "70% Cl 3p"], [12.7, 26.0, 4, "78% Cl 3p"], [12.8, 32.5, 2, "48% Cl 3p"], [13.6, 25.4, 2, "70% Cl 3p"], [14.1, 38.2, 2, "59% C 2p, 28% H 1s"], [15.0, 30.3, 2, "58% C 2p, 34% N 2p"], [15.6, 37.4, 2, "46% C 2p, 24% N 2p"], [16.0, 33.5, 2, "70% C 2p, 24% H 1s"], [17.2, 35.6, 2, "41% C 2p, 37% H 1s"], [17.3, 42.6, 2, "74% C 2p"], [18.9, 27.6, 2, "53% C 2p, 24% H 1s"], [21.7, 43.0, 4, "42% C 2p, 29% C 2s"], [23.9, 15.9, 4, "90% Cl 3s"], [24.2, 18.1, 2, "86% Cl 3s"], [24.4, 14.9, 2, "84% Cl 3s"], [25.3, 42.8, 2, "55% C 2s"], [26.4, 45.2, 2, "55% C 2s, 26% C 2p"], [30.4, 50.0, 2, "38% N 2s, 33% C 2s"], [42.5, 43.1, 6, "98% Hf 5p", "DFT's"], [74.8, 33.7, 2, "98% Hf 5s", "DFT's"], [281.5, 435.4, 10, "99% C 1s", "DFT's"], [394.2, 601.3, 2, "100% N 1s", "DFT's"]], "BEB_cross_section_Å²": {"12 eV": 0.606, "15 eV": 4.65, "20 eV": 11.8, "30 eV": 21.6, "50 eV": 29.3, "70 eV": 30.7, "100 eV": 29.6, "200 eV": 23.1, "500 eV": 13.4, "1000 eV": 8.08}, "its_peak": {"eV": 71, "Å²": 30.7}, "BEB_rate_coefficient_for_Maxwellian_electrons_m³_per_s": {"kT = 2 eV": 6.2e-16, "kT = 3 eV": 5.8e-15, "kT = 5 eV": 4.1e-14, "kT = 10 eV": 2.2e-13}, "agreement": "Its first level, at 10.65 eV, is 1% above ωB97M-V's vertical ionisation energy without its spin–orbit shift. Its peak is 16% above that on Hartree–Fock's levels, and its rate at kT = 3 eV is 44% above theirs."}, "in_ωB97M-V": {"dipole_moment_D": 8.12, "mean_polarisability_Å³": 23.6}, "atoms_in_ωB97X-D3(BJ)_Å": "Hf 0.000 0.000 0.000; Cl -1.213 1.145 -1.647; Cl 1.281 -1.327 -1.461; Cl 1.033 1.886 0.954; Cl -1.869 -0.958 1.069; C 0.820 -1.892 2.680; C 1.638 -2.517 3.617; C 3.018 -2.370 3.509; C 3.530 -1.599 2.464; C 2.642 -1.010 1.574; N 1.310 -1.152 1.677; H -0.266 -1.981 2.727; H 1.187 -3.109 4.416; H 3.689 -2.848 4.228; H 4.603 -1.452 2.334; H 3.006 -0.400 0.745", "run_times": ["ωB97X-D3(BJ) relaxations of a neutral species, with its vibrations, and its single points in four functionals and with spin–orbit coupling, and its ions at that structure, its Hartree–Fock orbitals and its dipole in small fields, in PySCF (16 atoms): 1,660 s on 16 vCPUs (Intel Xeon).", "ωB97X-D3(BJ) single points of a neutral and its cation, with the neutral's Hartree–Fock orbitals and G0W0 levels, in PySCF (16 atoms): 393 s on 16 vCPUs (Intel Xeon)."]}